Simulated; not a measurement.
{"formula": "K3Sb", "space_group": "P6_3/mmc", "property": "refractive index and optical absorption", "method": {"name": "r²SCAN+rVV10 by independent particles, moved to HSE06's gap, without excitons, local fields, phonons or spin–orbit coupling", "program": "dft", "known_error": "In our tests on 54 crystals with direct gaps over 1.2 eV, it missed the refractive index measured below the gap by 3% on average, while Abbe numbers were about a quarter too high, and absorption near the edge was often only half the measured."}, "notes": ["If p, d or f levels of Sb form a band edge, spin–orbit coupling mixes them, which can shrink the spread between polarisations.", "The remaining notes are on the crystal's structure and ground state.", "Without spin–orbit coupling, a narrow gap in r²SCAN+rVV10 of a compound of Sb, Te, Hg or Tl can be too wide as well as too narrow.", "With spin–orbit coupling a gap in r²SCAN+rVV10 is usually too narrow, so it needn't be nearer the real one than the gap without."], "caution": "Some of these results are doubtful; see the notes after them.", "structure": {"cell": {"a": 6.029, "c": 10.675}, "sites": [["K", "2b", 0, 0, 0.25], ["K", "4f", "1/3", "2/3", 0.5832], ["Sb", "2c", "1/3", "2/3", 0.25]], "relaxed_in": "r²SCAN+rVV10", "starting_structure": "a measured one from the Crystallography Open Database"}, "values": {"refractive_index_at_long_wavelengths": 2.52, "electronic_permittivity": 6.35, "refractive_index_at_589_nm": 3.48, "refractive_index_at_589_nm_by_polarisation": {"across c": 3.32, "along c": 3.78}, "birefringence_at_long_wavelengths": 0.147, "birefringence_at_589_nm": 0.468, "abbe_number": null, "onset_of_direct_absorption_at_1_per_μm_eV": 1.07, "onset_above_band_gap_eV": 0.08, "onset_of_direct_absorption_at_10_per_μm_eV": 2.0, "direct_absorption_at_589_nm_per_μm": 18, "efficiency_of_an_ideal_solar_cell_0.5_μm_thick_by_direct_absorption_percent": 29.2}, "ground_state": {"method": "r²SCAN+rVV10", "program": "dft", "energy_above_hull_meV_per_atom": 0, "magnetic_order": "none"}, "notes_on_the_results": {"notes": ["Every transition is moved up by 0.18 eV, which makes the least direct gap 0.99 eV, as in HSE06. That is also its band gap, to within 0.02 eV.", "The transition across r²SCAN+rVV10's least direct gap, at Γ, is allowed: its Kane energy 2|p|²/m is 1.68 eV, as a mean over polarisations (0.00 across c and 5.0 along c). That is summed over the 3 transitions within about 0.03 eV of the lowest. Another strong transition lies only 0.09 eV higher, and isn't counted.", "Some polarisation reaches 1 per μm at 1.01 eV, and at 1.11 eV all of them do, a spread of 0.10 eV. By axis, it is first reached at 1.11 eV across c and 1.01 eV along c.", "Up to 8 eV, the mean ε₂, smoothed, has peaks of 8.8 at 2.3 eV, 8.4 at 3.2 eV, 7.3 at 3.8 eV and 2.5 at 7.0 eV.", "Light of 589 nm lies above the direct gap, so the index there is the real part of a complex one, which we haven't tested and which can change fast with the wavelength. The mean index doesn't rise from 656 nm to 486, where it is 2.99 and 2.21, so it has no Abbe number.", "Sunlight (AM1.5G) offers 49.2 mA/cm² above the band gap of 0.98 eV, of which a film 500 nm thick on a mirror, with no reflection at its front, absorbs 45.8. With only the radiative loss of a perfect absorber with that gap, a film's efficiency would be 29.2%.", "Spin–orbit coupling, which is left out, narrows the least direct gap by 0.13 eV, and may move the onsets by as much.", "The onsets share the error of HSE06's gap. In our tests on 27 semiconductors to which it gave under 1 eV, HSE06 missed the measured gap by 0.2 eV on average."]}, "run_times": {"this_property": ["HSE06 single point with band energies (8 atoms, 75 k-points, bands at 6 k-points): 25 s on 16 vCPUs (AMD EPYC).", "r²SCAN+rVV10 single point with independent-particle optics, 2 runs (8 atoms, 144 k-points): 18 s (1 k-point for the optics, 15 empty bands) and 3.7 min (56 empty bands) on 4 vCPUs (AMD EPYC).", "Together these used 23 vCPU-minutes."]}}